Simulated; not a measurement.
{"formula": "ThIr2Zn2", "space_group": "P4/mmm", "property": "orbital make-up of the electronic states", "method": {"name": "r²SCAN, with Löwdin's projections of the states", "program": "our DFT code", "known_error": "In our tests on 61 crystals, our DFT code and VASP agreed within 0.05 eV on a centre and 1 point on a share nine times in ten, but another choice of orbitals often changes a share by 10 to 60% of itself, and typically moves a centre by 0.1 eV, or by 0.3 for an early metal's d and 0.7 for a metal's p."}, "notes": ["Our DFT code projects the states on free atoms' orbitals, made orthogonal by Löwdin's method, and our own script averages over energy, so counts and shares are approximate.", "A shell's centre is the mean energy of the middle 80% of its filled states, over all its element's atoms, and its marks are the means around their 10% and 90% points. Its count includes its share of the bonds, so a formally empty shell has one too.", "In our tests against measurement (in arXiv:1505.05245 and arXiv:2007.11150), r²SCAN put the d states of Zn and Cd 1.6 to 3.2 eV too high.", "Energies are from the Fermi level, and states are counted down to −12 eV, or −17 for Th 6d and Zn 3d. A shell may have gaps between its marks, so its centre is a mean and needn't be a level. Weight in a distant band can pull a mark far out, and the centre too.", "Densities of states are of both spins, and are converged to about 5%, except beside narrow peaks and in dips. Those at the Fermi level are averaged over about 0.1 eV, so beside a steep edge they take in its tail.", "The rest of the states lies in shells that aren't named, such as most elements' outer s, or in no orbital, as between the atoms. Most metals' empty p shells aren't projected on, so their neighbours' counts and shares take in part of that weight.", "The d shell of Th is wide enough to take in part of the neighbours' states, so its weight in the filled states and at the Fermi level can be too high.", "The f shell of Th is empty in the free atom, so its count is mixed in from other states, and its weight in the filled states and at the Fermi level depends much on the projection.", "These states are calculated without spin–orbit coupling, which would split Ir 5d, Th 5f and Th 6d."], "structure": {"cell": {"a": 3.971, "c": 5.85}, "sites": [["Th", "1a", 0, 0, 0], ["Ir", "2h", 0.5, 0.5, 0.2242], ["Zn", "2e", 0, 0.5, 0.5]], "relaxed_in": "r²SCAN", "starting_structure": "a calculated one from the Alexandria database"}, "values": {"filled_shells": {"Th 6d": {"electrons_per_atom": 2.8, "centre_eV": -3.26, "lower_mark_eV": -5.9, "upper_mark_eV": -0.7}, "Th 5f": {"electrons_per_atom": 0.6, "centre_eV": -2.32, "lower_mark_eV": -4.3, "upper_mark_eV": -0.5}, "Ir 5d": {"electrons_per_atom": 8.2, "centre_eV": -2.86, "lower_mark_eV": -4.9, "upper_mark_eV": -1.2}, "Zn 3d": {"electrons_per_atom": 10.0, "centre_eV": -7.51, "lower_mark_eV": -7.9, "upper_mark_eV": -6.9}}, "states_at_the_fermi_level_per_eV_per_atom": 0.38, "mean_states_per_eV_per_atom_in_ranges_from_the_fermi_level": {"−1.5 to 0 eV": 0.51, "−0.3 to 0 eV": 0.38, "0 to 0.3 eV": 0.46, "0 to 1.5 eV": 0.59}, "shares_at_the_fermi_level_percent": {"Ir 5d": 35, "Th 6d": 25, "Th 5f": 7, "Zn 3d": 1, "the rest": 32}, "states_at_the_fermi_level_per_eV_per_atom_of_its_element": {"Th 6d": 0.48, "Th 5f": 0.14, "Ir 5d": 0.34, "Zn 3d": 0.008}}, "ground_state": {"method": "r²SCAN", "program": "our DFT code", "energy_above_hull_meV_per_atom": 0, "magnetic_order": "none"}, "notes_on_the_results": {"notes": ["Within 1.5 eV of the Fermi level the density of states, per eV and atom and averaged over about 0.1 eV, is highest (0.77) at +1.05 eV. Within 1.5 eV of the Fermi level it is lowest (0.37) at −0.35 eV."]}, "run_times": {"this_property": ["Our DFT code, r²SCAN single point with density of states (5 atoms, 486 k-points, 3,179-point k-mesh for the density of states): 24 s on 4 vCPUs (Intel Xeon)."]}}